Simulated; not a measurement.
{"formula": "KH4F5", "space_group": "I4_1/a", "property": "point defect", "of": {"defect": "interstitial K"}, "method": {"name": "r²SCAN supercell at one k-point, searched from several starting structures in PBEsol, relaxed in VASP, given its energies by single points in our DFT code, corrected for its size, and set against HSE06's band edges", "program": "VASP 6.6.1 for the supercells' structures, with our DFT code for their energies, our DFT code for the band edges and the permittivity, and pydefect 0.10.1 for the correction", "known_error": "This sort of defect wasn't checked systematically, but donors' levels deeper than 0.1 eV were 0.4 eV from measured ones on average, and anion vacancies' 0.6 eV; formation energies were 0.5 eV off for Schottky and Frenkel pairs, nearly all in halides, and a like calculation of neutral oxygen vacancies was 0.8 eV off. All those tests but the oxygen vacancies' had VASP's energies for the supercells, and not our DFT code's. The cells weren't relaxed again in our DFT code, which would usually change the energies only slightly."}, "notes": ["Charges from +1 to −1 were calculated, in a supercell of 100 atoms whose images lie 11.7 Å apart. There, at one mean-value k-point, away from Γ, VASP relaxed seven defect structures with PBEsol, and then, with r²SCAN, the best at each charge that the defect held. A relaxation stops, often at its first step in the second functional, once it is predicted to gain under 4 meV more in the first or 8 meV in the second, and that gain is counted. One that runs out of steps may have up to 50 meV left. The size correction (after Kumagai and Oba) uses a static permittivity of 3.5 to 3.9 by axis.", "Only its likeliest places were calculated, so a lower one may have been missed. Only the nearest neighbours are listed, so longer bonds may be left out. HSE06 often makes so wide a gap too narrow, by a few tenths of an eV or, in the widest, by over 2 eV, so levels may lie further from one edge or both than is given, and one just inside the true gap may be missed. The edges' error also passes into the formation energies of charged states, and of those with a shallow or localised carrier.", "The remaining notes are on the crystal's structure and ground state.", "The gap of a halide in r²SCAN is typically 25 to 35% too narrow, by our tests."], "caution": "Some of these results are doubtful; see the notes after them.", "values": {"host_band_gap_eV": 9.95, "stable_charges": [1, 0], "further_charges_may_be_stable": true, "transition_levels": [{"charges": "+1/0", "above_valence_band_eV": null, "below_conduction_band_eV": null}], "formation_energy_with_fermi_level_at_valence_band_top_eV": {"+1": -3.97, "0": null}, "formation_energy_with_fermi_level_in_mid_gap_eV": 1.01, "growth_for_these_energies": {"favours_the_defect": "most", "chemical_potentials_from_elements_at_0_K_eV": {"K": -3.93}, "in_equilibrium_with": ["H₂ gas at 1000 K and 1 bar", "solid KH₃F₄ from the Materials Project"]}, "opposite_growth": {"chemical_potentials_from_elements_at_0_K_eV": {"K": -5.76}, "in_equilibrium_with": ["F₂ gas at 1000 K and 1 bar", "solid HF from our own calculations"], "adds_to_formation_energy_eV": 1.83}}, "structure": {"origin_choice": 2, "cell": {"a": 6.215, "c": 12.791}, "sites": [["K", "4a", 0, 0.25, 0.125], ["H", "16f", 0.1218, 0.0961, 0.6885], ["F", "4b", 0, 0.25, 0.625], ["F", "16f", 0.2045, 0.4927, 0.2714]], "relaxed_in": "r²SCAN", "starting_structure": "a measured one from the Crystallography Open Database"}, "ground_state": {"method": "r²SCAN", "program": "our DFT code", "energy_above_hull_meV_per_atom": 0, "magnetic_order": "none"}, "notes_on_the_results": {"notes": ["Aligned by the mean electrostatic potential, HSE06's valence-band top lies 1.17 eV below r²SCAN's, and its conduction-band bottom 0.29 eV above r²SCAN's, whose gap is 8.48 eV with the supercell's settings. Unless it is said below, a deep level stays put while those edges move, so its depth changes by that edge's shift.", "The formation energies and levels are from single points in our DFT code with r²SCAN, at the same k-point, on the structures that VASP relaxed: the perfect cell's and the defect's at a charge of +1. The elements' energies are our DFT code's too, as the chemical potentials are. The structures, the spins, the orbitals that decide which states count and the band masses are VASP's. So are r²SCAN's own gap and band edges above.", "The level (+1/0) isn't settled: at a charge of 0, no state was found that holds its electron, but with a calculated band mass of 0.64 free-electron masses that would be bound too tightly for a hydrogen-like model. It isn't known whether the defect can turn negative.", "At a charge of +1, it has 9 F at 2.59 to 3.02 Å and 5 H at 2.68 to 2.93 Å, and one H atom has moved 1.1 Å away from it.", "From its element at 0 K, whatever else that would form, it costs 3.93 eV less.", "These further numbers aren't settled. With a calculated band mass of 0.64 free-electron masses, a hydrogen-like model would bind the electron at a charge of 0 by roughly 0.61 eV, though it doesn't hold for so tight an orbit.", "These numbers aren't settled, and are only for information. With the Fermi level at the valence-band top, the formation energy came out at 5.73 eV or less at a charge of 0. A bound isn't a run's energy, but that of the next charge with a weakly bound carrier added.", "F₂ and H₂ are taken as no richer than at 1000 K and 1 bar, and all else is at 0 K. With the Fermi level less than 3.97 eV above the valence-band top its energy is below zero, so it would form until it had pushed the Fermi level back.", "The remaining notes are on the crystal's structure and ground state.", "Its volume ends 8% smaller than in the measured structure from which it began, which is beyond the usual error."]}, "run_times": {"this_property": ["Our DFT code, r²SCAN single point, 2 runs (20 atoms): 7 s (36 k-points) and 15 s (144 k-points) on 4 vCPUs (AMD EPYC).", "Our DFT code, HSE06 single point with band energies (20 atoms, 3×3×3 k-mesh, bands at 1 k-point): 23 s on 16 vCPUs (AMD EPYC).", "Our DFT code, r²SCAN single point with band energies (20 atoms, 75 k-points, bands at 4 k-points): 7 s on 4 vCPUs (AMD EPYC).", "Our DFT code, r²SCAN DFPT Γ-point phonons, permittivity and Born charges with their ground state (20 atoms, 36 k-points, further k-points of its own for the field's response): 20 s on 16 vCPUs (AMD EPYC).", "pydefect, finite-size charge corrections, 7 runs: 2 to 3 s each on 4 vCPUs (AMD EPYC), summing to 16 s.", "Our DFT code, r²SCAN single point, 2 runs (1 k-point): 22 s (101 atoms, charged cell) and 24 s (100 atoms) on 4 vCPUs (Intel Xeon).", "Its runs, timed or not, include those on the perfect crystal, and any on an element, but not those behind its hull of competing phases."]}}